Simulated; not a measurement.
{"formula": "Ce2AgBr8", "space_group": "C2/m", "property": "magnetic ground state among collinear orders", "method": {"name": "r²SCAN+rVV10", "program": "dft", "known_error": "On compounds of Ce, Yb and the actinides in our tests, it told rightly whether a magnet has a net moment or is an antiferromagnet in 29 of 41, and gave moments to 30 of 43 that have no magnetic order. Its competing phases and elements may have used any of our builds. Put on one zero, their energies agreed within 0.13 meV per atom in nine of ten, but about one magnetic run in fifty ended in another state."}, "notes": ["The moments are spins alone, and a site's is that within a sphere whose radius is about 0.4 of its atom's shortest bond.", "A label such as Br1 counts that element's sites, in the structure's order.", "The polarisation is averaged over about 0.1 eV.", "r²SCAN leaves the 4f electron of trivalent Ce at the Fermi level, which can make an insulator a metal. A partly filled 4f shell has several states in r²SCAN, and a calculation can end in one that is up to 0.1 eV per atom above the lowest.", "Without a U, r²SCAN+rVV10 can turn an insulating oxide or halide with moments into a metal.", "r²SCAN+rVV10 can give a metal moments that are too large, or that the real one lacks, and can choose the wrong order.", "The moment on Ce is the spin alone, without the orbital moment, which opposes the spin and is usually larger."], "caution": "Some of these results are doubtful; see the notes after them.", "structure": {"cell": {"a": 19.344, "b": 4.111, "c": 8.221, "beta": 87.75}, "sites": [["Ag", "2a", 0, 0, 0], ["Ce", "4i", 0.3342, 0, 0.6971], ["Br", "4i", 0.0946, 0, 0.4908], ["Br", "4i", 0.159, 0, 0.0376], ["Br", "4i", 0.2798, 0, 0.3334], ["Br", "4i", 0.4885, 0, 0.7901]], "relaxed_in": "r²SCAN+rVV10", "starting_structure": "a calculated one from the Alexandria database"}, "values": {"magnetic_order": "ferromagnetic", "kind_of_order_is_decided_in_this_method": false, "net_moment_μB_per_formula_unit": 1.0, "magnetisation_T": 0.036, "site_moments_μB": {"Ag": -0.18, "Ce": 0.81, "Br1": -0.04, "Br4": -0.15}, "spin_polarisation_at_fermi_level_percent": 100, "whole_band_gap_of_the_insulating_spin_eV": 1.59, "list_of_orders": [{"order": "spins opposed in all of the Ce–Ce pairs at 4.07 Å, half at 6.23 Å and none at 7.03 Å (0.1 μB on Ag)", "energy_meV_per_magnetic_atom": -11.1}, {"order": "spins opposed in all of the Ce–Ce pairs at 4.07 Å, half at 6.23 Å and all at 7.03 Å (0.1 μB on Ag)", "energy_meV_per_magnetic_atom": -10.8}, {"order": "spins opposed in none of the Ag–Ag pairs at 4.07 Å, none of the Ce–Ce pairs at 4.07 Å, all at 6.23 Å, all at 7.03 Å and all of the Ag–Ce pairs at 4.60 Å", "energy_meV_per_magnetic_atom": -8.3}, {"order": "parallel spins (0.1 μB on Ag)", "energy_meV_per_magnetic_atom": 0}]}, "ground_state": {"method": "r²SCAN+rVV10", "program": "dft", "energy_above_hull_meV_per_atom": 17}, "notes_on_the_results": {"notes": ["By their coarse meshes of k-points, the list's energies can be several meV off.", "The magnetic order is undecided, since the lowest states are too close to rank with confidence. One of them has opposed spins and no net moment, and the values are for another.", "This is the lowest state found from 18 collinear starts. The list's distances and energies, per Ce, are from rougher runs with fewer k-points, on the structure relaxed from parallel spins. With the two compared states relaxed and with the full k-points, the best other state (spins opposed in all of the Ag–Ag pairs at 4.07 Å, all of Ce–Ce at 4.07 Å, half at 6.23 Å, none at 7.03 Å and half of Ag–Ce at 4.60 Å) lies 0.2 meV per Ce higher. The list leaves out further states, from −8.3 up.", "The ground state's Fermi level lies about 0.2 eV below a gap of about 0.6 eV, with 1 hole between them for every 11 atoms. It is a half-metal, with its gap in the minority spin."]}}